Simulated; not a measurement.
{"formula": "TaPt2Cu2", "space_group": "C2/m", "property": "electric field gradients and quadrupole couplings", "method": {"name": "r²SCAN", "program": "dft", "known_error": "These runs use's own PAW data, which differ from the ground state's."}, "notes": ["The gradients are for atoms at rest. Vzz is the tensor's principal value of largest size. A coupling is the size of eQVzz/h, for the isotope's tabulated quadrupole moment Q (Stone, IAEA, INDC(NDS)-0833, 2021).", "Spin–orbit coupling is left out, which can move the gradients at and beside Ta and Pt. In our tests it moved some heavy elements' by next to nothing, and Bi's in Bi₂Se₃ by over half.", "We haven't compared a gradient at Pt with measurement, so the known error doesn't cover it."], "caution": "Some of these results are doubtful; see the notes after them.", "structure": {"cell": {"a": 8.591, "b": 3.79, "c": 6.048, "beta": 133.65}, "sites": [["Ta", "2a", 0, 0, 0], ["Pt", "4i", 0.4068, 0, 0.201], ["Cu", "4i", 0.1975, 0, 0.5898]], "relaxed_in": "r²SCAN", "starting_structure": "a calculated one from the Alexandria database"}, "values": {"sites": {"Ta": {"Vzz_1e21_V_per_m2": 20.2, "asymmetry": 0.08, "isotope": "181Ta", "quadrupole_coupling_size_MHz": 1549, "highest_NQR_line_MHz": 332}, "Pt": {"Vzz_1e21_V_per_m2": -10.3, "asymmetry": 0.26, "Vzz_axis": "at 89° to its shortest bond (to Ta)"}, "Cu": {"Vzz_1e21_V_per_m2": -2.45, "asymmetry": 0.76, "isotope": "63Cu", "quadrupole_coupling_size_MHz": 13.0, "highest_NQR_line_MHz": 7.11}}}, "ground_state": {"method": "r²SCAN", "program": "dft", "energy_above_hull_meV_per_atom": 63, "magnetic_order": "none"}, "notes_on_the_results": {"notes": ["By Löwdin's projections in the DFT code, Pt's d orbitals hold 8.98 electrons, and dxy + dx²−y² − (dxz + dyz)/2 − dz² is −0.04, with z along the axis of Vzz. These counts move charge from anions to cations, so they compare only between sites with like neighbours, and to about 0.03 electron. A positive imbalance makes Vzz more positive, but uneven p orbitals, which aren't counted, often outweigh it.", "The gradient at Pt is what is left of large parts that cancel.", "At Ta and Cu, a coarser mesh of k-points may change the gradient by up to a quarter, or by 0.04 × 10²¹ V/m² where it is small."]}, "run_times": {"this_property": ["r²SCAN single point with electric field gradients (5 atoms, 5,808 k-points): 49 s on 16 vCPUs (Intel Xeon).", "r²SCAN single point with electric field gradients on a coarser k-mesh as a check (5 atoms, 2,688 k-points): 1.7 min on 4 vCPUs (Intel Xeon).", "r²SCAN single point (5 atoms, 1,296 k-points): 32 s on 4 vCPUs (AMD EPYC).", "Together these used 22 vCPU-minutes."]}}